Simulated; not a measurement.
{"film": "amorphous InGaZnO₄ (cooled at 270 K/ps)", "defect": "one added O", "series": "Added O atoms in amorphous InGaZnO₄ (cooled at 270 K/ps), from site to site", "method": "Plane-wave PAW DFT in our DFT code, at the one k-point (¼, ¼, ¼) and at the film's own fixed lattice. r²SCAN found the structures, with the middle of a smooth cutoff at 330 eV in the searches and then at 540 eV. HSE06, DD-PBE0 and HISS are single points at those structures, at 510 eV. DD-PBE0 has 1/ε∞ = 0.279 of exact exchange, by the film's calculated ε∞, and HISS is a double range-separated hybrid. An even number of electrons was relaxed without spin, and then tested for a lower magnetic state in r²SCAN, but in the hybrids only at a peroxide's saddles with a narrow gap. \"HSE06, relaxed\" is no single point, but has each structure converged again in HSE06. At each charge DFT relaxed starting structures about the site. Where a first round of those gave a form of the wanted sort, with an even number of electrons, a learned potential proposed more. The lowest form of that sort was taken, which needn't be the lowest in the cell. Where hops were searched, it then settled, step by step, into any lower minimum that it reaches with its charge kept, either over less than 0.2 eV or, if that minimum is no hop away, by a way no higher than its lowest hop. The film wasn't annealed about it. At −2 the added O is an oxide ion like the rest, and is taken to be the one that is left over when all O are matched to the perfect film's sites by the least movement. At 0 two O are bonded, as a peroxide. The first starts lay within about 3.5 Å of the chosen O, and were followed wherever they relaxed to. The charge −1, which has one hole within 4.2 Å of the added O, was searched from their forms. A single hole counts as trapped if two atoms have at least 0.45 of its spin in r²SCAN, by Hirshfeld's moments. r²SCAN tends to spread a hole, and to distort the film too little about it. It may find none where a hybrid would, and the hybrids' single points may bind one too weakly. That, or a missed form, would make the correlation energy U too low. So a hole was also relaxed in HSE06 directly, with the metals pushed back from one O near the defect, and the spin set there. It began from r²SCAN's lowest minimum, or from the form with no hole, and r²SCAN's starts may include its result. In \"HSE06, relaxed\", levels and comparisons between sites take the lower of the two forms, unless that hole went over 4.2 Å away. Where it's over 0.1 eV the lower, those comparisons leave out the other methods' values that involve this charge, as a film's means always do. They leave out those values in every method where HSE06's hole didn't stay at the defect, and r²SCAN's lies over 0.2 eV above one that spread or went elsewhere. A formation energy has the Fermi level at the same method's conduction edge, counts O from ½O₂ at rest, and has Kumagai and Oba's correction for a charge's images. A level (q/q′) is the Fermi level at which those charges' lowest forms tie. Unless they say otherwise, levels are counted from the same method's conduction edge in the perfect cell, with its atoms at rest, so a positive one is in the band. The valence edge is that cell's highest filled level, and a level under it means that the holes would rather be in the band. Two charges' forms may lie at different places, and what is calculated from both then includes the energy of that move. The edges are from a 2×2×2 mesh through Γ. Electrons that spread over more than a quarter of the atoms are the band's, and give no value. Atoms' charges and spins, lengths and harmonic wavenumbers are r²SCAN's, the last with all but the defect's own atoms held. A free energy adds the ideal gases, those atoms' modes and an O₂'s spin states, less the chosen O's three modes for each O of the film that those atoms include or replace, and no other change in the film's vibrations or edges. To see whether the glass itself had relaxed, each of r²SCAN's forms was undone and relaxed, which can miss a gain. A form one hop away wasn't, and may include one. It's the end of a hop that was recorded, and others may end lower. In, Ga and Zn count as bonded to O, F or N within 2.65, 2.35 and 2.5 Å, and to Cl within 0.35 more. Two anions are bonded within 2.1 Å, or 2.3 with Cl. A metal's count of O leaves out an added O₂. Its bond to O is broken or made if it passes that length by 0.15 Å on both sides. Coordinates are in Å from the middle of the defect's anions, or from the O that has most of a lone hole, as are a form's distances to the chosen site and to other forms. The film's change leaves out any atom that is added or taken out, with its bonds.", "film's_making": "The film is modelled by 8 cubic, periodic and stoichiometric cells of 168 atoms, with no surface and no hydrogen of their own. A learned potential cooled each from a melt, at 270 K/ps from 1,900 to 700 K, at no pressure. r²SCAN relaxed the cells to zero pressure, though a cube keeps a shear stress of about 1 GPa, and aged them: it put a vacancy (neutral, and +2) or a proton at each O, or a hydride beside each metal atom, relaxed, undid that and relaxed again, and kept any form that was over 0.04 eV lower with no O–O or metal–metal bond. A wider search can still find lower ones. A sputtered or ALD film isn't made so, and its structure may differ.", "known_errors": "At 30 sites of ten such defects in three compositions, r²SCAN's search was repeated with up to twice the starts and other random shakes. Of their 55 forms, 51 kept their energy within 0.05 eV. The other four differed by 0.3 to 0.5 eV (20 to 35% of r²SCAN's mean gap), two each way, so a search can miss a lower form. In cells four times as large, relaxed again in r²SCAN at the lower cutoff and with no new search, 55 formation energies moved by 0.13 eV, and 39 levels by 0.12 (root mean squares; both about 9% of that gap). Those of charged added O, of two holes and of two trapped electrons moved by up to 0.5. At the same structures, 16 r²SCAN levels differed in VASP by 0.04 eV, and 47 formation energies by 0.08 (root mean squares; 3 and 6% of that gap). From each method's conduction edge, 27 two-electron levels of added O, and of N, F or Cl in an O's place, lay on average 0.60 eV higher in r²SCAN than in the RPA with G₀W₀'s edge, and 0.42 higher in HSE06 (20 and 14% of G₀W₀'s gap). DD-PBE0's and HISS's differed from the RPA's by 2 and 4% of it (root mean squares).", "lab_check": "No energy or level of this defect in an amorphous film was compared with a measurement, so those and their trends with composition are unchecked. We found no sound measured energy of a peroxide of In, Ga or Zn. In crystals, the enthalpies of making Li₂O₂, SrO₂ and BaO₂ from their metals' oxides and O₂ were compared with measured ones, at 298 K and with r²SCAN's harmonic modes. HSE06's were too high by 0.29 eV for each added O (a root mean square; 49% of their size), which misses our bar of 0.2 eV, DD-PBE0's by 49%, HISS's by 41% and r²SCAN's by 27%. HSE06's changes between metals were off by 17% of the measured changes, within our bar of 50%. HSE06's gap of amorphous InGaZnO₄ is 21% under measured ones, and DD-PBE0's and HISS's are 8 to 9% over.", "cell": {"atoms": "In24 Ga24 Zn24 O96", "side_Å": 12.91, "film's_density_g/cm³": 5.75}, "site": "cell 6, site 80, an O that was chosen at random, apart from its cell's others", "cell's_gap_eV": {"r²SCAN": 1.33, "HSE06": 2.44, "DD-PBE0": 3.42, "HISS": 3.37, "HSE06, relaxed": 2.51}, "calculated_static_permittivity_in_the_correction": 12.3, "charges": [{"charge": "0", "starting_structures": "45", "it_is": "a peroxide ion", "bonds": ["O–O at 1.493 Å"], "its_anions": [{"atom": "O", "its_metals_(and_how_many_O_each_has)": "Ga at 1.90 Å (4 O), Ga at 2.04 Å (5 O)", "Bader_charge_e": -0.79}, {"atom": "O", "its_metals_(and_how_many_O_each_has)": "In at 2.31 Å (6 O), Zn at 2.31 Å (5 O), In at 2.63 Å (6 O)", "Bader_charge_e": -0.64}], "from_the_chosen_site_Å": 3.09, "film's_change": {"furthest_move": "Ga by 0.29 Å"}, "atoms_within_3.5_Å_xyz": "O -0.46 0.34 0.48; O 0.46 -0.34 -0.48; Ga -0.48 2.23 0.63; Ga -0.90 -0.84 2.09; In -0.69 -2.34 -0.57; O 0.38 -2.25 1.37; Zn 2.11 -1.72 0.37; Zn -2.51 0.15 -1.72; O -1.26 1.44 -2.41; O -2.20 -1.99 1.17; In 2.43 0.45 -2.04; O 0.29 -0.04 3.21; O -1.98 -1.70 -2.05; O 0.14 3.28 -0.69; O 0.68 2.65 2.03; O 2.81 1.89 -0.51; O 1.32 -2.97 -1.17; Ga 1.52 1.23 2.88; O -2.51 0.25 2.41", "its_own_atoms'_wavenumbers_cm⁻¹": [847, 558, 357, 282, 232, 199], "formation_energy_eV": {"r²SCAN": 0.68, "HSE06": 0.9, "DD-PBE0": 0.89, "HISS": 0.85, "HSE06, relaxed": 0.88}, "to_add_for_a_free_energy_eV": {"against": "0.2 bar of O₂"}}, {"charge": "−1", "starting_structures": "8", "its_anions": [{"atom": "O", "its_metals_(and_how_many_O_each_has)": "Zn at 2.09 Å (5 O), Ga at 2.13 Å (5 O), In at 2.28 Å (6 O), In at 2.34 Å (5 O)", "Bader_charge_e": -1.12, "spin": 0.34}], "atoms_with_at_least_0.1_of_the_hole's_spin": [{"atom": "O", "its_metals_(and_how_many_O_each_has)": "Zn at 2.09 Å (5 O), Ga at 2.13 Å (5 O), In at 2.28 Å (6 O), In at 2.34 Å (5 O)", "Bader_charge_e": -1.12, "spin": 0.34, "is_the_defect's_own_atom": true}, {"atom": "O", "its_metals_(and_how_many_O_each_has)": "Zn at 1.89 Å (4 O), In at 2.04 Å (5 O), In at 2.08 Å (5 O)", "Bader_charge_e": -1.16, "spin": 0.19, "from_the_first_Å": 2.56, "is_the_defect's_own_atom": false}, {"atom": "O", "its_metals_(and_how_many_O_each_has)": "Zn at 1.94 Å (5 O), Ga at 1.94 Å (5 O), Zn at 1.96 Å (5 O), Zn at 2.09 Å (5 O)", "Bader_charge_e": -1.22, "spin": 0.13, "from_the_first_Å": 2.47, "is_the_defect's_own_atom": false}], "from_the_chosen_site_Å": 6.36, "film's_change": {"furthest_move": "O by 1.19 Å", "move_over_0.5_Å": "4 O, 2 Zn and 2 In", "bonds_broken": "2 In–O and 2 Zn–O", "bonds_made": "1 In–O, 1 Ga–O and 1 Zn–O"}, "atoms_within_3.5_Å_xyz": "O 0.00 0.00 0.00; Zn 0.75 -1.58 -1.16; Ga -2.07 -0.36 -0.39; In 1.27 1.27 -1.40; In 1.09 0.79 1.91; O -1.10 -1.34 -1.76; O -0.85 1.41 1.96; O 2.50 -0.53 -1.09; O -2.50 1.40 -0.66; O 2.44 1.75 0.63; O 0.25 2.96 -0.82; O -2.63 -0.79 1.41; In -1.41 2.71 0.45; O 1.85 -1.08 2.36; O 1.27 -2.99 0.16", "formation_energy_eV": {"r²SCAN": 0.07, "HSE06": 0.56, "DD-PBE0": 0.18, "HISS": 0.28, "HSE06, relaxed": 0.32}, "of_which_the_images'_correction_in_r²SCAN_eV": 0.08, "the_hole_as_it_relaxed_in_HSE06_directly,_with_that_method's_lengths_and_spins": {"its_anions": [{"atom": "O", "its_metals_(and_how_many_O_each_has)": "Ga at 2.12 Å (5 O), In at 2.34 Å (5 O), In at 2.34 Å (6 O), Zn at 2.45 Å (5 O)", "spin": 0.59}], "atoms_with_at_least_0.1_of_the_hole's_spin": [{"atom": "O", "its_metals_(and_how_many_O_each_has)": "Ga at 2.12 Å (5 O), In at 2.34 Å (5 O), In at 2.34 Å (6 O), Zn at 2.45 Å (5 O)", "spin": 0.59, "is_the_defect's_own_atom": true}, {"atom": "O", "its_metals_(and_how_many_O_each_has)": "Zn at 1.92 Å (4 O), In at 2.04 Å (5 O), In at 2.08 Å (5 O)", "spin": 0.32, "from_the_first_Å": 2.3, "is_the_defect's_own_atom": false}], "from_the_chosen_site_Å": 6.22, "from_the_other_charges'_forms_Å": {"0": 5.1, "−2": 0.2}, "film's_change": {"furthest_move": "O by 1.15 Å", "move_over_0.5_Å": "3 O, 2 Zn and 1 In", "bonds_broken": "4 In–O and 3 Zn–O", "bonds_made": "1 In–O, 1 Ga–O and 1 Zn–O"}, "formation_energy_eV": {"HSE06, relaxed": 0.32}}}, {"charge": "−2", "starting_structures": "39", "it_is": "an oxide ion", "its_anions": [{"atom": "O", "its_metals_(and_how_many_O_each_has)": "Ga at 2.08 Å (5 O), Zn at 2.11 Å (5 O), In at 2.19 Å (6 O), In at 2.23 Å (5 O)", "Bader_charge_e": -1.31}], "from_the_chosen_site_Å": 6.39, "film's_change": {"furthest_move": "O by 1.25 Å", "move_over_0.5_Å": "5 O, 1 Zn and 2 In", "bonds_broken": "2 In–O and 3 Zn–O", "bonds_made": "1 In–O, 1 Ga–O and 1 Zn–O"}, "atoms_within_3.5_Å_xyz": "O 0.00 0.00 0.00; Ga -2.02 -0.34 -0.38; Zn 0.67 -1.64 -1.13; In 1.21 1.20 -1.36; In 0.99 0.74 1.86; O -1.20 -1.34 -1.80; O -0.85 1.55 2.14; O 2.53 -0.59 -1.05; O -2.52 1.42 -0.59; O 2.42 1.72 0.67; O 0.23 2.94 -0.77; O -2.62 -0.74 1.44; In -1.42 2.71 0.54; O 1.84 -1.09 2.38; O 1.23 -3.04 0.19", "its_own_atoms'_wavenumbers_cm⁻¹": [474, 423, 333], "highest_filled_Kohn–Sham_level,_where_it's_over_the_valence_edge_and_lies_at_the_defect,_from_the_conduction_edge_eV": {"HSE06": -1.88, "DD-PBE0": -2.86, "HISS": -2.78}, "formation_energy_eV": {"r²SCAN": -0.81, "HSE06": -0.96, "DD-PBE0": -1.81, "HISS": -1.85, "HSE06, relaxed": -1.09}, "of_which_the_images'_correction_in_r²SCAN_eV": 0.37, "to_add_for_a_free_energy_eV": {"against": "0.2 bar of O₂"}}], "between_the_charges'_forms_in_r²SCAN_Å": {"0 and −1": 5.3, "0 and −2": 5.3, "−1 and −2": 0.1}, "levels_from_the_conduction_edge_eV": {"(0/−2)": {"r²SCAN": -0.75, "HSE06": -0.93, "DD-PBE0": -1.35, "HISS": -1.35, "HSE06, relaxed": -0.98}, "(0/−1)": {"r²SCAN": -0.61, "HSE06": -0.34, "DD-PBE0": -0.71, "HISS": -0.57, "HSE06, relaxed": -0.55}, "(−1/−2)": {"r²SCAN": -0.88, "HSE06": -1.51, "DD-PBE0": -1.99, "HISS": -2.13, "HSE06, relaxed": -1.41}}, "those_levels_over_the_valence_edge_eV": {"(0/−2)": {"r²SCAN": 0.58, "HSE06": 1.52, "DD-PBE0": 2.07, "HISS": 2.01, "HSE06, relaxed": 1.52}, "(0/−1)": {"r²SCAN": 0.72, "HSE06": 2.1, "DD-PBE0": 2.72, "HISS": 2.8, "HSE06, relaxed": 1.95}, "(−1/−2)": {"r²SCAN": 0.45, "HSE06": 0.93, "DD-PBE0": 1.43, "HISS": 1.23, "HSE06, relaxed": 1.1}}, "correlation_energy_U,_the_second_electron's_level_less_the_first's_eV": {"r²SCAN": -0.27, "HSE06": -1.17, "DD-PBE0": -1.28, "HISS": -1.56, "HSE06, relaxed": -0.86}, "stablest_of_these_charges_at_the_conduction_edge,_before_any_hop": {"r²SCAN": "−2", "HSE06": "−2", "DD-PBE0": "−2", "HISS": "−2", "HSE06, relaxed": "−2"}, "those_methods_agree_on_it": true, "note_on_the_runs": "A run of rough relaxations has up to four, with the time of all and the steps of the longest.", "run_times": ["rough r²SCAN relaxations of a search, in our DFT code, 36 runs (168 to 169 atoms): 186 to 2,226 s each on 4 vCPUs (AMD EPYC, Intel Xeon).", "relaxations with a learned potential, and not DFT, 2 runs (169 atoms): 7 s each on one shared H100.", "r²SCAN relaxation and single point, in our DFT code, 4 runs (168 to 169 atoms): 172 to 555 s each on 8 vCPUs (AMD EPYC, Intel Xeon).", "single points in HSE06, DD-PBE0, HISS, with the search for lower states, in our DFT code, 3 runs (169 atoms): 40 to 137 s each on one H100.", "HSE06 relaxation and single point, in our DFT code, 4 runs (169 atoms): 25 to 72 s each on one H100.", "r²SCAN force constants by finite differences, in our DFT code, 3 runs (168 to 169 atoms): 170 to 780 s each on 8 vCPUs (AMD EPYC, Intel Xeon).", "the molecule O₂ in each method, in our DFT code (2 atoms): 69 s on one H200.", "rough r²SCAN relaxations of a search, in our DFT code (168 atoms): 38 s on 8 vCPUs (AMD EPYC).", "single points in HSE06, DD-PBE0, HISS, with the search for lower states, in our DFT code (168 atoms): 51 s on one H200.", "HSE06 relaxation and single point, in our DFT code (168 atoms): 21 s on one H200.", "single points in r²SCAN, HSE06, DD-PBE0, HISS, with the search for lower states, in our DFT code (168 atoms): 133 s on one H200.", "single points in HSE06, with the search for lower states, in our DFT code (168 atoms): 43 s on one H200."]}